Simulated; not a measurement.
{"series": "Capture at the (+4/+3) level of interstitial W, in several hosts", "what_changes": "the host", "about": "These values are gathered from the members' own records, and the series may have further members that aren't given here. A pair of members is compared in the methods that have both. The methods disagree on it if two put it in opposite orders, each by more than any stated margin, and it's otherwise too close to tell if one is within that margin. Signs are counted likewise. A percentage is null where the mean size is within the margin. Agreement between methods doesn't show that they're right.", "quantities": [{"quantity": "the level above the valence band, in eV", "methods_and_checks": ["DFT, in supercells of 120 to 224 sites, with the screened hybrid HSE06, r²SCAN with 1/ε∞ of exact exchange (DD-r²SCAN), the middle-range hybrid HISS and plain r²SCAN. Each has its own band edges and its own curves, along the line between the two charges' minima. A small v is a vacancy. HSE06's levels passed their lab check, missing 55 measured ones, mostly in Si, Ge and GaN, by 0.13 eV on average (10% of the gap), while HISS's and r²SCAN's failed it. HSE06's differences within a host missed by 0.14 eV, nearly their own mean size, its only three in oxides were about 0.4 eV too shallow, and no gate oxide or silicon nitride was checked."], "members": [{"member": "W_i in 4H-SiC", "note": "Its own record has further notes. It's outside the gap in r²SCAN.", "HSE06": 0.16, "DD-r²SCAN": 0.2, "HISS": 0.36, "r²SCAN": -0.23}, {"member": "W_i in monoclinic HfO₂", "note": "Its own record has further notes.", "HSE06": 2.37, "DD-r²SCAN": 2.74, "HISS": 2.89, "r²SCAN": 1.63}], "agreement": {"margin": 0.03, "all methods": {"on_each_member's_sign": {"agree": 1, "disagree": 1}, "on_each_pair's_order": {"agree": 1, "disagree": 0}}, "DD-r²SCAN against HSE06": {"on_each_member's_sign": {"agree": 2, "disagree": 0}, "on_each_pair's_order": {"agree": 1, "disagree": 0}, "mean_difference": 0.205, "mean_absolute_difference_as_percent_of_the_mean_size": 16.2, "mean_absolute_difference_in_changes_between_members_as_percent_of_their_mean_size": 14.9}, "HISS against HSE06": {"on_each_member's_sign": {"agree": 2, "disagree": 0}, "on_each_pair's_order": {"agree": 1, "disagree": 0}, "mean_difference": 0.36, "mean_absolute_difference_as_percent_of_the_mean_size": 28.5, "mean_absolute_difference_in_changes_between_members_as_percent_of_their_mean_size": 14.5}, "r²SCAN against HSE06": {"on_each_member's_sign": {"agree": 1, "disagree": 1}, "on_each_pair's_order": {"agree": 1, "disagree": 0}, "mean_difference": -0.565, "mean_absolute_difference_as_percent_of_the_mean_size": 44.7, "mean_absolute_difference_in_changes_between_members_as_percent_of_their_mean_size": 15.8}}}, {"quantity": "the mean of the two charges' relaxation energies, in eV", "methods_and_checks": ["DFT, in supercells of 120 to 224 sites, with the screened hybrid HSE06, r²SCAN with 1/ε∞ of exact exchange (DD-r²SCAN), the middle-range hybrid HISS and plain r²SCAN. Each has its own band edges and its own curves, along the line between the two charges' minima. A small v is a vacancy. These missed their lab check: 20 in HSE06, mostly in GaN, were too large by 0.17 eV on average (53% of their mean), as an offset and not a factor, though changes within a host were good to 28%."], "members": [{"member": "W_i in 4H-SiC", "note": "Its own record has further notes.", "HSE06": 0.55, "DD-r²SCAN": 0.56, "HISS": 0.62, "r²SCAN": 0.49}, {"member": "W_i in monoclinic HfO₂", "note": "Its own record has further notes.", "HSE06": 0.98, "DD-r²SCAN": 1.02, "HISS": 1.04, "r²SCAN": 0.93}], "agreement": {"margin": 0.03, "all methods": {"on_each_member's_sign": {"agree": 2, "disagree": 0}, "on_each_pair's_order": {"agree": 1, "disagree": 0}}, "DD-r²SCAN against HSE06": {"on_each_member's_sign": {"agree": 2, "disagree": 0}, "on_each_pair's_order": {"agree": 1, "disagree": 0}, "mean_difference": 0.025, "mean_absolute_difference_as_percent_of_the_mean_size": 3.3, "mean_absolute_difference_in_changes_between_members_as_percent_of_their_mean_size": 7.0}, "HISS against HSE06": {"on_each_member's_sign": {"agree": 2, "disagree": 0}, "on_each_pair's_order": {"agree": 1, "disagree": 0}, "mean_difference": 0.065, "mean_absolute_difference_as_percent_of_the_mean_size": 8.5, "mean_absolute_difference_in_changes_between_members_as_percent_of_their_mean_size": 2.3}, "r²SCAN against HSE06": {"on_each_member's_sign": {"agree": 2, "disagree": 0}, "on_each_pair's_order": {"agree": 1, "disagree": 0}, "mean_difference": -0.055, "mean_absolute_difference_as_percent_of_the_mean_size": 7.2, "mean_absolute_difference_in_changes_between_members_as_percent_of_their_mean_size": 2.3}}}, {"quantity": "the classical barrier to capturing a hole, in eV, where the level is in the gap and the curves give one under 2.5", "methods_and_checks": ["DFT, in supercells of 120 to 224 sites, with the screened hybrid HSE06, r²SCAN with 1/ε∞ of exact exchange (DD-r²SCAN), the middle-range hybrid HISS and plain r²SCAN. Each has its own band edges and its own curves, along the line between the two charges' minima. A small v is a vacancy. These missed their lab check: half of 16 in HSE06 were 0.12 to 2.3 eV where the measured activation energy is under 0.09, so a high one doesn't show that the real capture is slow."], "members": [{"member": "W_i in 4H-SiC", "note": "Its own record has further notes.", "HSE06": 0.07, "DD-r²SCAN": 0.05, "HISS": 0.02}, {"member": "W_i in monoclinic HfO₂", "note": "Its own record has further notes."}]}]}